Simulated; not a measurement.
{"formula": "B2O3", "space_group": "Cmc2_1", "property": "relaxed structure and formation energy", "method": {"name": "r²SCAN", "program": "dft", "known_error": "On oxides and halides in our tests, it missed measured formation enthalpies by 0.07 eV per atom and volumes by 1% on average. Its competing phases and elements may have used any of our builds. Put on one zero, their energies agreed within 0.13 meV per atom in nine of ten, but about one magnetic run in fifty ended in another state."}, "notes": ["A learned potential took the relaxation's first steps, and DFT finished it. No distortion of lower symmetry was looked for, except any that an order of spins or orbitals brings, so the crystal may be unstable against one.", "A label such as O1 counts that element's sites, in the structure's order.", "The measured crystal that matches it was made under high pressure, and may be only metastable at normal pressure.", "The formation energy is relative to α-rhombohedral B and O₂ molecules.", "A real form can lie above another if it is made at high pressure or temperature. DFT can also misrank two forms, as r²SCAN puts rutile above anatase, and hcp Co above bcc.", "The gap in r²SCAN is typically 20 to 30% too narrow, by our tests."], "values": {"formation_energy_eV_per_atom": -2.533, "energy_above_hull_meV_per_atom": 11, "cohesive_energy_eV_per_atom": 6.71, "band_gap_eV": 9.36, "gap_is_direct": false, "least_direct_gap_eV": 9.66, "density_g_per_cm3": 3.1, "volume_Å3_per_atom": 7.45, "magnetic_order": "none", "dimensions_of_bonding": 3, "is_polar": true, "nearest_neighbours_Å": {"B–O": 1.38}, "neighbours": {"B": "4 O (1 at 1.38, 1 at 1.49 and 2 at 1.51 Å)", "O1": "2 B at 1.38 Å (139° apart)", "O2": "3 B (1 at 1.49 and 2 at 1.51 Å)"}, "lowest_mixture_of_other_formulas": [{"formula": "BO3", "space_group": "C2", "share_of_atoms": 0.753, "formation_energy_eV_per_atom": -1.426, "structure_is_from": "the Materials Project"}, {"formula": "B6O", "space_group": "R-3m", "share_of_atoms": 0.247, "formation_energy_eV_per_atom": -0.753, "structure_is_from": "the Materials Project"}], "energy_above_that_mixture_meV_per_atom": -1273}, "measured": ["Measured at an unlisted temperature: a = 7.803 Å, b = 4.613 Å and c = 4.129 Å (Shannon and Prewitt, Acta Crystallographica B, 1968; COD 2105403). That crystal was made under high pressure. The relaxed volume is 0.2% larger. In the measured cell, the relaxed fractional coordinates put every atom within 0.01 Å of its measured place.", "The measured bulk modulus is 169 GPa, at 300 K, by x-ray diffraction under pressure, on a powder (Cherednichenko et al., arXiv:1609.03422, 2016).", "Measured on B2O3 (α, hexagonal, P3121): band gap 9.0 eV.", "Measured on B2O3 (phase not stated): cohesive energy 3145.7 kJ/mol, or 6.5206 eV per atom (298 K, standard enthalpy of atomisation).", "Measured on B2O3 (phase not stated): cohesive energy 748.81 kcal/mol (single crystal, 0 K).", "Measured on B2O3 (phase not stated): cohesive energy 6.18 eV per atom.", "Measured: density 3.11 g/cm³ (B2O3-II).", "Measured on B2O3 (phase not stated): formation enthalpy -1271.9 kJ/mol, or -2.6365 eV/atom (single crystal, 298.15 K, fluorine combustion calorimetry).", "Measured on B2O3 (phase not stated): formation enthalpy -2.618 eV/atom (298 K, crystalline).", "Measured on B2O3 (P3121): formation enthalpy -1270 kJ/mol (298 K, Kubaschewski thermochemical tables).", "Measured on B2O3 (amorphous): optical gap 7.2 eV.", "Measured on B2O3 (P3121): volume 9.05 Å³/atom (diffraction)."], "structure": {"cell": {"a": 7.809, "b": 4.617, "c": 4.132}, "sites": [["B", "8b", 0.1651, 0.1591, 0], ["O", "4a", 0, 0.2453, 0.9325], ["O", "8b", 0.2091, 0.1304, 0.3505]], "relaxed_in": "r²SCAN", "before_relaxation": {"source": "a measured one from the Crystallography Open Database", "space_group": "Cmc2_1", "cell": {"a": 7.803, "b": 4.613, "c": 4.129}, "sites": [["B", "8b", 0.1646, 0.1606, 0], ["O", "4a", 0, 0.2475, 0.9335], ["O", "8b", 0.2089, 0.1302, 0.3533]]}}, "notes_on_the_results": {"notes": ["The hull is built from a list of measured and predicted phases of these elements, in the same method. Most of those were relaxed by a learned potential and then loosely by DFT, which in a few left the potential's cell as it was. Where a further search of such a phase's structure and magnetic order ended lower and lowers the hull, that result counts.", "Through its 4 O, B shares corners with 7 B (B–O–B 115 to 139°).", "The crystal lies 11 meV per atom above another structure of this formula, a measured one (COD 1510796) in space group P3_121. That structure has a formation energy of −2.544 eV per atom and 9.2 Å³ per atom, and is listed with 15 atoms in its primitive cell. On its own mesh of k-points, that structure's gap is 7.3 eV in r²SCAN.", "The relaxed crystal is itself among the listed phases, one from the Materials Project, and the Materials Project or the COD lists a sample in its space group.", "No moments survive from a start with parallel spins.", "The band gap is indirect, from a point near k = (0, 0.2, 0.39) to Γ. The least direct gap lies at Γ. Here k is in the reciprocal axes of the conventional cell."]}, "run_times": {"relaxation_and_ground_state": ["The learned potential PET-MAD, first guess at the structure, which DFT may not use (10 atoms): 12 s on 4 vCPUs (AMD EPYC).", "r²SCAN single point, 2 runs (10 atoms): 8 s (120 k-points, spin-polarised) and 9 s (504 k-points) on 4 vCPUs (AMD EPYC).", "r²SCAN relaxation (10 atoms, 120 k-points, 6 steps): 7 s on 4 vCPUs (AMD EPYC).", "r²SCAN single point with band energies, 3 runs (10 atoms, 120 k-points): from 6 s (bands at 15 k-points) to 11 s (bands at 137 k-points) on 4 vCPUs (AMD EPYC), summing to 23 s.", "Together these used 3.9 vCPU-minutes."]}}